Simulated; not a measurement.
{"formula": "Sr2HfRuO6", "space_group": "Fm-3m", "property": "magnetic ordering temperature, exchange couplings and magnons", "method": {"name": "r²SCAN linear response, with a classical Monte Carlo", "program": "The DFT code and UppASD 6.0.2"}, "notes": ["These values belong to the calculated collinear order, which may well not be the real one, and another order would have others.", "The spins are turned slightly, with all the electrons free to relax, and the energy is mapped on E = −Σ J e·e over pairs of unit vectors, so a positive J favours parallel spins.", "The Curie–Weiss temperature is much rougher than an ordering temperature, and can have the wrong sign where couplings compete.", "A coupling's neighbours are the number of such pairs that an atom of its first site has, on average.", "The values leave out spin–orbit coupling.", "The remaining notes are on the crystal's structure and ground state.", "Without a U, r²SCAN can turn an insulating oxide or halide with moments into a metal.", "The magnetic orders were compared without spin–orbit coupling, which is strong on Ru, and can change which is lowest.", "r²SCAN can give a metal moments that are too large, or that the real one lacks, and can choose the wrong order."], "caution": "Some of these results are doubtful; see the notes after them.", "values": {"curie_temperature_K": 337, "mean_field_temperature_K": 437, "curie_weiss_temperature_K": 437, "model_keeps_the_order": true, "magnon_bandwidth_meV": 158, "spin_wave_stiffness_meV_Å2": 530, "exchange_stiffness_pJ_per_m": 3.3, "mean_spins_with_what_they_induce_μB": {"Ru": 2.0}, "chief_couplings": [{"pair": "Ru–Ru", "distance_Å": 5.68, "neighbours": 12, "J_meV": 10.3}, {"pair": "Ru–Ru", "distance_Å": 8.04, "neighbours": 6, "J_meV": -1.0}, {"pair": "Ru–Ru", "distance_Å": 9.84, "neighbours": 24, "J_meV": -0.26}]}, "structure": {"cell": {"a": 8.035}, "sites": [["Sr", "8c", 0.25, 0.25, 0.25], ["Hf", "4a", 0, 0, 0], ["Ru", "4b", 0.5, 0.5, 0.5], ["O", "24e", 0.2546, 0, 0]], "relaxed_in": "r²SCAN", "starting_structure": "a calculated one from the Alexandria database"}, "ground_state": {"method": "r²SCAN", "program": "dft", "energy_above_hull_meV_per_atom": 16, "magnetic_order": "ferromagnetic"}, "notes_on_the_results": {"notes": ["An oxide or a halide without a gap is often a false metal, whose couplings can be far from the real crystal's.", "In this calculation it is a metal.", "All of one atom's couplings add up to: Ru +113 meV. The model fades them out between 12 and 24 Å, and each sum is of the faded ones, though the chief couplings are given whole.", "In the model this order is stable against every small turn, so no spiral, canting or other order lies lower.", "The magnons are from linear spin-wave theory without anisotropy. The higher magnons would be broadened by the electrons' spin flips.", "The response is on a k-mesh of 729 points, with a smearing of 0.1 eV.", "A metal's distant couplings converge slowly. In our test on 142 metals of up to 16 atoms, by the force theorem, a k-mesh 1.5 times as fine, with the couplings faded out by 36 Å, changed the mean-field temperature by a median 1%. It changed those stiffnesses and magnon speeds that we would give as values by a median 3%, and one in ten by over 14%, and it reversed the order's stability against small turns in 9 of the metals.", "The remaining notes are on the crystal's structure and ground state.", "The Ru ions lie on a symmetry axis and, by a rough count from the net moment, may have their d level partly filled. Uniform strains that split it led to no clearly lower state, but no run started from a Jahn–Teller distortion that alternates from ion to ion. So r²SCAN could have missed a gap that needs such a distortion, or an order of the orbitals or charges."]}, "run_times": {"this_property": ["r²SCAN single point (10 atoms, 5×5×5 k-mesh, spin-polarised, light settings): 10 s on 4 vCPUs (AMD EPYC).", "r²SCAN single point with exchange couplings (10 atoms, 9×9×9 k-mesh, spin-polarised): 4.4 min on 4 vCPUs (Intel Xeon).", "UppASD, classical Heisenberg Monte Carlo temperature scan with the model's ground state and spin waves (1 spin and 214 couplings per cell, supercells of some thousands of spins): 2.4 min on 2 vCPUs (Intel Xeon).", "Together these used 23 vCPU-minutes."]}}